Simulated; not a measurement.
{"film": "amorphous InGaZnO₄", "defect": "one added F", "series": "Added F atoms in amorphous InGaZnO₄, from site to site", "method": "Plane-wave PAW DFT in our DFT code, at the one k-point (¼, ¼, ¼) and at the film's own fixed lattice. r²SCAN found the structures, with the middle of a smooth cutoff at 330 eV in the searches and then at 540 eV. HSE06, DD-PBE0 and HISS are single points at those structures, at 510 eV. DD-PBE0 has 1/ε∞ = 0.276 of exact exchange, by the film's calculated ε∞, and HISS is a double range-separated hybrid. An even number of electrons was relaxed without spin, and then tested for a lower magnetic state in r²SCAN, but not in the hybrids. \"HSE06, relaxed\" is no single point, but has each structure converged again in HSE06. At each charge DFT relaxed starting structures about the site. Where a first round of those gave a form of the wanted sort, with an even number of electrons, a learned potential proposed more. The lowest form of that sort was taken, which needn't be the lowest in the cell. Where hops were searched, it then settled, step by step, into any lower minimum that it reaches with its charge kept, either over less than 0.2 eV or, if that minimum is no hop away, by a way no higher than its lowest hop. The film wasn't annealed about it. Only the ion F⁻ was searched, between the film's atoms or in the place of an O that it pushes out. The first starts lay within about 3.5 Å of the chosen O, and were followed wherever they relaxed to. A formation energy has the Fermi level at the same method's conduction edge, counts F from ½F₂ at rest, and has Kumagai and Oba's correction for a charge's images. The edges are from a 2×2×2 mesh through Γ. Electrons that spread over more than a quarter of the atoms are the band's, and give no value. Atoms' charges and spins, lengths and harmonic wavenumbers are r²SCAN's, the last with all but the defect's own atoms held. A free energy adds the ideal gases, those atoms' modes and an O₂'s spin states, less the chosen O's three modes for each O of the film that those atoms include or replace, and no other change in the film's vibrations or edges. To see whether the glass itself had relaxed, each of r²SCAN's forms was undone and relaxed, which can miss a gain. A form one hop away wasn't, and may include one. It's the end of a hop that was recorded, and others may end lower. In, Ga and Zn count as bonded to O, F or N within 2.65, 2.35 and 2.5 Å, and to Cl within 0.35 more. Two anions are bonded within 2.1 Å, or 2.3 with Cl. A metal's count of O leaves out an added O₂. Its bond to O is broken or made if it passes that length by 0.15 Å on both sides. Coordinates are in Å from the middle of the defect's anions, or from the O that has most of a lone hole, as are a form's distances to the chosen site and to other forms. The film's change leaves out any atom that is added or taken out, with its bonds.", "film's_making": "The film is modelled by 8 cubic, periodic and stoichiometric cells of 168 atoms, with no surface and no hydrogen of their own. A learned potential cooled each from a melt, at 10 K/ps from 1,900 to 700 K, at no pressure. r²SCAN relaxed the cells to zero pressure, though a cube keeps a shear stress of about 1 GPa, and aged them: it put a vacancy (neutral, and +2) or a proton at each O, or a hydride beside each metal atom, relaxed, undid that and relaxed again, and kept any form that was over 0.04 eV lower with no O–O or metal–metal bond. A wider search can still find lower ones. A sputtered or ALD film isn't made so, and its structure may differ.", "known_errors": "At 30 sites of ten such defects in three compositions, r²SCAN's search was repeated with up to twice the starts and other random shakes. Of their 55 forms, 51 kept their energy within 0.05 eV. The other four differed by 0.3 to 0.5 eV (20 to 35% of r²SCAN's mean gap), two each way, so a search can miss a lower form. In cells four times as large, relaxed again in r²SCAN at the lower cutoff and with no new search, 55 formation energies moved by 0.13 eV, and 39 levels by 0.12 (root mean squares; both about 9% of that gap). Those of charged added O, of two holes and of two trapped electrons moved by up to 0.5. At the same structures, 16 r²SCAN levels differed in VASP by 0.04 eV, and 47 formation energies by 0.08 (root mean squares; 3 and 6% of that gap).", "lab_check": "No energy or level of this defect in an amorphous film was compared with a measurement, so those and their trends with composition are unchecked. In crystals, the enthalpies of making ZnF₂ and GaF₃ from their metals' oxides and F₂, with O₂ given off, were compared with measured ones, at 298 K and with r²SCAN's harmonic modes. HSE06's were 2.5% off (0.05 eV for each F; a root mean square), within our bar of 0.2 eV, r²SCAN's and DD-PBE0's 3%, and HISS's 6%. HSE06's gap of amorphous InGaZnO₄ is 21% under measured ones, and DD-PBE0's and HISS's are 8 to 9% over.", "cell": {"atoms": "In24 Ga24 Zn24 O96", "side_Å": 12.93, "film's_density_g/cm³": 5.84}, "site": "cell 2, site 83, an O that was chosen at random, apart from its cell's others", "cell's_gap_eV": {"r²SCAN": 1.43, "HSE06": 2.58, "DD-PBE0": 3.53, "HISS": 3.49, "HSE06, relaxed": 2.64}, "calculated_static_permittivity_in_the_correction": 13.1, "charges": [{"charge": "−1", "starting_structures": "45", "it_is": "a fluoride ion", "its_anions": [{"atom": "F", "its_metals_(and_how_many_O_each_has)": "Zn at 2.16 Å (3 O), In at 2.24 Å (5 O)", "Bader_charge_e": -0.82}], "from_the_chosen_site_Å": 4.66, "film's_change": {"furthest_move": "O by 1.55 Å", "move_over_0.5_Å": "1 O", "bonds_broken": "2 Zn–O", "bonds_made": "1 Ga–O"}, "atoms_within_3.5_Å_xyz": "F 0.00 0.00 0.00; Zn -1.73 -0.93 0.90; In -0.83 2.05 0.32; Zn -0.68 -1.49 -2.06; O -2.05 0.75 1.64; O -1.42 -2.34 -0.45; O 1.27 -2.06 -1.41; Ga 0.40 1.52 -2.33; O -1.42 1.70 -1.74; O 1.00 2.59 -0.78; O 2.52 1.03 1.54; In 0.45 -3.12 0.29; In 2.86 1.57 -0.43; O -0.97 -2.36 2.11; Zn 2.80 -0.89 1.62; O -0.31 0.06 -3.36; O 2.24 0.79 -2.40; O 0.12 2.51 2.29; O 3.42 -0.63 -0.35", "its_own_atoms'_wavenumbers_cm⁻¹": [298, 246, 152], "formation_energy_eV": {"r²SCAN": -3.19, "HSE06": -3.11, "DD-PBE0": -3.54, "HISS": -3.67, "HSE06, relaxed": -3.13}, "of_which_the_images'_correction_in_r²SCAN_eV": 0.08, "to_add_for_a_free_energy_eV": {"against": "1 bar of F₂", "100 °C": 0.3, "250 °C": 0.42}}], "note_on_the_runs": "A run of rough relaxations has up to four, with the time of all and the steps of the longest.", "run_times": ["rough r²SCAN relaxations of a search, in our DFT code, 14 runs (168 to 169 atoms): 65 to 1,021 s each on 4 vCPUs (AMD EPYC, Intel Xeon).", "relaxations with a learned potential, and not DFT (169 atoms): 9 s on one shared H100.", "r²SCAN relaxation and single point, in our DFT code, 2 runs (168 to 169 atoms): 148 to 215 s each on 8 vCPUs (AMD EPYC).", "single points in HSE06, DD-PBE0, HISS, with the search for lower states, in our DFT code, 2 runs (168 to 169 atoms): 45 to 55 s each on one H100.", "HSE06 relaxation and single point, in our DFT code (169 atoms): 30 s on one H100.", "r²SCAN force constants by finite differences, in our DFT code, 2 runs (168 to 169 atoms): 211 to 266 s each on 8 vCPUs (AMD EPYC).", "the molecule F₂ in each method, with its modes, in our DFT code (2 atoms): 120 s on 8 vCPUs (AMD EPYC).", "HSE06 relaxation and single point, in our DFT code (168 atoms): 28 s on one H200.", "single points in r²SCAN, HSE06, DD-PBE0, HISS, with the search for lower states, in our DFT code (168 atoms): 114 s on one H200.", "single points in HSE06, with the search for lower states, in our DFT code (168 atoms): 34 s on one H200."]}